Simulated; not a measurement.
{"formula": "HfNiGa2", "space_group": "I4mm", "property": "electric field gradients and quadrupole couplings", "method": {"name": "r²SCAN", "program": "our DFT code", "known_error": "In our tests on 74 crystals, 83 quadrupole couplings of various elements lay typically 10% from the measured ones, and within 25% four times in five, though small ones can be far off."}, "notes": ["The gradients are for atoms at rest. Vzz is the tensor's principal value of largest size. A coupling is the size of eQVzz/h, for the isotope's tabulated quadrupole moment Q (Stone, IAEA, INDC(NDS)-0833, 2021). A site's number counts its element's sites in the structure's order.", "Spin–orbit coupling is left out, which can move the gradients at and beside Hf. In our tests it moved some heavy elements' by next to nothing, and Bi's in Bi₂Se₃ by over half."], "caution": "Some of these results are doubtful; see the notes after them.", "structure": {"cell": {"a": 12.2, "c": 8.041}, "sites": [["Hf", "2a", 0, 0, 0], ["Hf", "2a", 0, 0, 0.4375], ["Hf", "8c", 0.203, 0.203, 0.5671], ["Hf", "8d", 0.2865, 0, 0.0591], ["Ni", "4b", 0, 0.5, 0.332], ["Ni", "8c", 0.1624, 0.1624, 0.9043], ["Ni", "8d", 0.2168, 0, 0.4154], ["Ga", "8c", 0.1334, 0.1334, 0.2195], ["Ga", "8d", 0.1579, 0, 0.7266], ["Ga", "8d", 0.3824, 0, 0.5791], ["Ga", "16e", 0.1416, 0.3517, 0.3153]], "relaxed_in": "r²SCAN", "starting_structure": "a measured one from the Crystallography Open Database"}, "values": {"sites": {"Hf1": {"Vzz_1e21_V_per_m2": 11.5, "asymmetry": 0.0, "isotope": "177Hf", "quadrupole_coupling_size_MHz": 937, "highest_NQR_line_MHz": 201}, "Hf2": {"Vzz_1e21_V_per_m2": 17.3, "asymmetry": 0.0, "isotope": "177Hf", "quadrupole_coupling_size_MHz": 1406, "highest_NQR_line_MHz": 301}, "Hf3": {"Vzz_1e21_V_per_m2": -7.93, "asymmetry": 0.76, "isotope": "177Hf", "quadrupole_coupling_size_MHz": 646, "highest_NQR_line_MHz": 130}, "Hf4": {"Vzz_1e21_V_per_m2": -9.04, "asymmetry": 0.55, "isotope": "177Hf", "quadrupole_coupling_size_MHz": 737, "highest_NQR_line_MHz": 153}, "Ni1": {"Vzz_1e21_V_per_m2": -0.76, "asymmetry": 0.01, "isotope": "61Ni", "quadrupole_coupling_size_MHz": 2.99, "highest_NQR_line_MHz": 1.49}, "Ni2": {"Vzz_1e21_V_per_m2": -1.42, "asymmetry": 0.97, "isotope": "61Ni", "quadrupole_coupling_size_MHz": 5.54, "highest_NQR_line_MHz": 3.18}, "Ni3": {"Vzz_1e21_V_per_m2": 2.24, "asymmetry": 0.69, "isotope": "61Ni", "quadrupole_coupling_size_MHz": 8.76, "highest_NQR_line_MHz": 4.72}, "Ga1": {"Vzz_1e21_V_per_m2": -5.48, "asymmetry": 0.86, "Vzz_axis": "towards a neighbouring Ni", "isotope": "69Ga", "quadrupole_coupling_size_MHz": 22.7, "highest_NQR_line_MHz": 12.7}, "Ga2": {"Vzz_1e21_V_per_m2": 8.53, "asymmetry": 0.21, "Vzz_axis": "at right angles to c", "isotope": "69Ga", "quadrupole_coupling_size_MHz": 35.3, "highest_NQR_line_MHz": 17.8}, "Ga3": {"Vzz_1e21_V_per_m2": -2.66, "asymmetry": 0.44, "Vzz_axis": "towards a neighbouring Ni", "isotope": "69Ga", "quadrupole_coupling_size_MHz": 11.0, "highest_NQR_line_MHz": 5.67}, "Ga4": {"Vzz_1e21_V_per_m2": -5.68, "asymmetry": 0.52, "Vzz_axis": "at 45° to its shortest bond (to Ni)", "isotope": "69Ga", "quadrupole_coupling_size_MHz": 23.5, "highest_NQR_line_MHz": 12.3}}}, "ground_state": {"method": "r²SCAN", "program": "our DFT code", "energy_above_hull_meV_per_atom": 0, "magnetic_order": "none"}, "notes_on_the_results": {"notes": ["By Löwdin's projections, Ga1's p orbital along the axis of Vzz holds 0.96 electrons, and the two across it 0.78 each on average; Ga2's p orbital along the axis of Vzz holds 0.66 electrons, and the two across it 0.89 each on average; Ga4's p orbital along the axis of Vzz holds 0.92 electrons, and the two across it 0.78 each on average. These counts move charge from anions to cations, so they compare only between sites with like neighbours, and to about 0.03 electron. In our tests such counts followed large changes of a gradient, but not always those of about 10%.", "The gradient at Ni1, Ni2 and Ni3 is less sure than the known error says. In our repeats of gradients over 0.3 × 10²¹ V/m² that passed our other checks, our DFT code's and VASP's sizes differed by over a quarter at 17 of 48 sites of Ni and 12 of 44 of Ir, against 4% of all others.", "At Hf1, Hf2, Hf3, Hf4, Ni1, Ni2 and Ni3, a coarser mesh of k-points may change the gradient by up to a quarter, or by 0.04 × 10²¹ V/m² where it is small.", "Where the asymmetry is near 1, Vzz's sign and axis say little."]}, "run_times": {"this_property": ["Our DFT code, r²SCAN single point with electric field gradients, 2 runs (40 atoms): 2.1 min (96 k-points) and 2.2 min (180 k-points) on 16 vCPUs (AMD EPYC).", "Our DFT code, r²SCAN single point (40 atoms, 160 k-points): 1.7 min on 16 vCPUs (AMD EPYC).", "Together these used 97 vCPU-minutes."]}}